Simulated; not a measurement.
{"formula": "Ba3Sn2MoO9", "space_group": "C2/m", "property": "band gap and magnetic moments under pressure", "method": {"name": "r²SCAN+U (U = 2.7 eV on Mo), from cells of slightly less and more volume with the shape and atoms relaxed, at 0 K", "program": "dft", "known_error": "In our tests of r²SCAN on nine mostly stiff crystals without moments, the gap's dE/d ln V was on average 1.0 eV from the measured one and its dE/dP 7 meV per GPa, though a soft crystal's error per GPa can be many times that, and those tests say nothing of a magnet's slopes."}, "notes": ["The slopes leave out spin–orbit coupling, which can change them.", "The remaining notes are on the crystal's structure and ground state.", "The gap in r²SCAN+U may be too narrow, but a U on Mo or W can also open a gap in a crystal that is really a metal.", "r²SCAN+U can choose the wrong magnetic order, or give one to a crystal that really has none.", "With a U, an order of the d orbitals can distort a crystal far more than it really does."], "caution": "Some of these results are doubtful; see the notes after them.", "structure": {"cell": {"a": 10.138, "b": 5.801, "c": 7.14, "beta": 90.74}, "sites": [["Ba", "2a", 0, 0, 0], ["Ba", "4i", 0.332, 0, 0.6652], ["Sn", "4i", 0.3338, 0, 0.1672], ["Mo", "2c", 0, 0, 0.5], ["O", "2b", 0, 0.5, 0], ["O", "4e", 0.25, 0.25, 0], ["O", "4i", 0.1718, 0, 0.3349], ["O", "8j", 0.0793, 0.2471, 0.6663]], "relaxed_in": "r²SCAN+U (U = 2.7 eV on Mo)", "starting_structure": "a calculated one from the Alexandria database"}, "values": {"gap_slope_with_pressure_meV_per_GPa": -1.1, "gap_slope_with_log_volume_eV": 0.17, "least_direct_gap_slope_with_log_volume_eV": 0.33, "log_moment_slope_with_log_volume": 0.19, "hydrostatic_bulk_modulus_GPa": 163}, "ground_state": {"method": "r²SCAN+U", "program": "dft", "energy_above_hull_meV_per_atom": 17, "band_gap_eV": 1.39, "band_gap_with_spin_orbit_eV": 1.39, "magnetic_order": "antiferromagnetic"}, "notes_on_the_results": {"notes": ["With 2% less and more volume (steps of 0.02 in ln V), and the shape and atoms relaxed, in the same magnetic order, the pressure changes by +3.42 and −3.11 GPa, which is a bulk modulus of 163 GPa. Each 1% of volume changes a by 0.35%, b by 0.32% and c by 0.33%, and the angles too.", "The r²SCAN+U gap changes by −5 meV when squeezed and by +2 meV when stretched, so dE/d ln V is 0.17 eV and dE/dP is −1.1 meV per GPa. The two sides differ, so that slope is rough.", "The least direct gap changes by −7 meV when squeezed and by +6 meV when stretched, so its dE/d ln V is 0.33 eV and its dE/dP is −2.0 meV per GPa.", "The integral of the spin density's size, which is 0.14 μB per atom, changes by −0.37% when squeezed and by +0.39% when stretched, so d ln m/d ln V is 0.19.", "A slope of under 1 eV in the volume is within the method's error, so even its sign is unsure.", "The remaining notes are on the crystal's structure and ground state.", "The crystal's relaxation began in space group P-3m1 with 15 atoms in the primitive cell, and didn't keep that symmetry."]}, "run_times": {"this_property": ["r²SCAN+U relaxation in a fixed cell, 7 runs (30 atoms, 90 k-points, spin-polarised): from 44 s (2 steps) to 82 s (5 steps) on 16 vCPUs (AMD EPYC), summing to 6.9 min.", "r²SCAN+U single point with band energies, 3 runs (30 atoms, 90 k-points, bands at 33 k-points, spin-polarised): 38 to 40 s each on 16 vCPUs (AMD EPYC), summing to 2.0 min.", "Together these used 2.4 vCPU-hours."]}}